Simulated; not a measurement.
{"formula": "KCuF3", "space_group": "I4/mcm", "property": "relaxed structure and ground state", "method": {"name": "vdW-DF3-opt2", "program": "VASP 6.6.1", "in_general": "The crystal is relaxed with density functional theory in VASP, a plane-wave PAW code, using vdW-DF3-opt2, a nonlocal van der Waals functional, with spin. DFT starts from a learned potential's guess (PET-MAD or PET-OMat) where that lies near the starting structure, and from the starting structure too where the guess goes far. A few collinear magnetic orders are tried wherever a moment survives, and the relaxation keeps the starting symmetry unless such an order lowers it. All this is at 0 K, for perfectly ordered crystals, without zero-point energy, spin–orbit coupling or a Hubbard U. VASP gives the energies, forces and stresses, and our own optimiser moves the atoms and the cell, with the stress corrected for the finite cutoff."}, "values": {"volume_Å3_per_atom": 13.26, "density_g_per_cm3": 4.0, "formation_energy_eV_per_atom": -2.236, "band_gap_eV": 0.11, "least_direct_gap_eV": 0.18, "magnetic_order": "antiferromagnetic", "net_spin_moment_μB_per_formula_unit": 0.0, "largest_atomic_spin_moment_μB": 0.57}, "structure": {"cell": {"a": 5.801, "c": 7.883}, "sites": [["K", "4a", 0, 0, 0.25], ["Cu", "4d", 0, 0.5, 0], ["F", "4b", 0, 0.5, 0.25], ["F", "8h", 0.2345, 0.7345, 0]], "relaxed_in": "vdW-DF3-opt2", "starting_structure": "a measured one from the Crystallography Open Database", "before_relaxation": {"space_group": "I4/mcm", "cell": {"a": 5.86, "c": 7.853}, "sites": [["K", "4a", 0, 0, 0.25], ["Cu", "4d", 0, 0.5, 0], ["F", "4b", 0, 0.5, 0.25], ["F", "8h", 0.223, 0.723, 0]]}}, "measured": ["Measured at an unlisted temperature: a = 5.860 Å and c = 7.853 Å (Physics and Chemistry of Minerals 23, 141, 1996; COD 9006349). The relaxed volume is 1.6% smaller. In the measured cell, the relaxed fractional coordinates put every atom within 0.10 Å of its measured place."], "notes_on_the_results": {"notes": ["Relaxed KCuF₃: space group I4/mcm, 10 atoms in the primitive cell, 13.26 Å³ per atom, 4.00 g/cm³", "Neighbours: K has 12 F (8 at 2.85 and 4 at 2.90 Å) [KF₁₂ cuboctahedron]. Cu has 6 F (2 at 1.92, 2 at 1.97 and 2 at 2.18 Å) [CuF₆ octahedron, uneven bonds]. F1 has 2 Cu at 1.97 Å (180° apart) and 4 K at 2.90 Å. F2 has 2 Cu at 1.92 and 2.18 Å (180° apart) and 4 K at 2.85 Å. The shortest K–Cu distance is 3.51 Å, K–K 3.94 Å and Cu–Cu 3.94 Å.", "Formation energy: −2.236 eV per atom, from bcc K (space group Im-3m), fcc Cu (space group Fm-3m) and F₂ molecules.", "Magnetism: antiferromagnetic, with no net moment. Spins are opposed in all of the Cu–Cu pairs at 3.94 Å and in none at 4.10 Å. The spins form alternating (001) layers, 3.9 Å apart. The pairs that F bridges at over 140° are Cu–F–Cu at 3.94 Å (180°), all opposed; and Cu–F–Cu at 4.10 Å (180°), all parallel. The moments within atomic spheres, whose radii are about 0.4 of each atom's shortest bond and so grow with it, are Cu ±0.57, F2 ±0.07 μB.", "This is the lowest state found from 18 collinear starts. On one structure close to the final one, rougher runs with fewer k-points give the states these energies in meV per Cu, by the share of Cu–Cu pairs that are opposed: this order (all at 3.94 Å and none at 4.10 Å), −35; all at 3.94 Å and half at 4.10 Å (0.4 μB on Cu), −14.8; no moments, 0; all at 3.94 Å and all at 4.10 Å (0.2 μB on Cu), +0.1. With each relaxed and with the full k-points, this state lies 18.7 meV per Cu below the state without moments. This state was relaxed from the starting structure, and keeps the unequal bonds that the first relaxation evened out. A crystal that is written with even bonds isn't searched for it. The list leaves out further states, from +1.3 up.", "Band gap (vdW-DF3-opt2): 0.11 eV, indirect. The least direct gap is 0.18 eV. That is in the zone of the magnetic cell, which is twice as large as the crystal's primitive cell and folds its bands."]}, "run_times": {"this_calculation": ["VASP, vdW-DF3-opt2 single point, 12 runs (10 atoms, light settings): from 40 s (128 k-points) to 9.5 min (128 k-points, spin-polarised) on 16 vCPUs, summing to 26 min.", "VASP, vdW-DF3-opt2 single point, 10 runs (20 atoms, 64 k-points, spin-polarised, light settings): 90 s to 20 min each on 32 vCPUs, summing to 58 min.", "The learned potential PET-OMat, finite-difference Hessian to precondition DFT's relaxation, 12 runs: from 9 s (20 atoms) to 23 s (10 atoms) on 4 vCPUs, summing to 2.6 min.", "VASP, vdW-DF3-opt2 relaxation, 7 runs (10 atoms): from 2.8 min (7×7×7 k-mesh, 3 steps) to 49 min (144 k-points, spin-polarised, 10 steps) on 16 vCPUs, summing to 2.4 h.", "VASP, vdW-DF3-opt2 relaxation, 5 runs (20 atoms, spin-polarised): from 6.3 min (72 k-points, 5 steps) to 1.7 h (96 k-points, 10 steps) on 32 vCPUs (AMD EPYC), summing to 2.5 h.", "VASP, vdW-DF3-opt2 single point with band energies (20 atoms, 72 k-points, bands at 179 k-points, spin-polarised): 8.9 min on 32 vCPUs (AMD EPYC).", "Together these used 161 vCPU-hours."]}}